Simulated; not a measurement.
{"formula": "Cs3LaSb2O6", "space_group": "P-3m1", "property": "refractive index and optical absorption", "method": {"name": "r²SCAN by independent particles, moved to HSE06's gap, without excitons, local fields, phonons or spin–orbit coupling", "program": "dft", "known_error": "In our tests on 54 crystals with direct gaps over 1.2 eV, it missed the refractive index measured below the gap by 3% on average, while Abbe numbers were about a quarter too high, and absorption near the edge was often only half the measured."}, "notes": ["If p, d or f levels of Sb form a band edge, spin–orbit coupling mixes them, which can shrink the spread between polarisations. r²SCAN misplaces the f levels of La, so the transitions from or to them are unreliable.", "The remaining notes are on the crystal's structure and ground state.", "The gap in r²SCAN is typically 20 to 30% too narrow, by our tests."], "caution": "Some of these results are doubtful; see the notes after them.", "structure": {"cell": {"a": 6.403, "c": 7.954}, "sites": [["Cs", "1a", 0, 0, 0], ["Cs", "2d", "1/3", "2/3", 0.3327], ["La", "1b", 0, 0, 0.5], ["Sb", "2d", "1/3", "2/3", 0.7914], ["O", "6i", 0.1784, 0.8216, 0.6772]], "relaxed_in": "r²SCAN", "starting_structure": "a calculated one from the Alexandria database"}, "values": {"refractive_index_at_long_wavelengths": 1.88, "electronic_permittivity": 3.53, "refractive_index_at_589_nm": 1.93, "refractive_index_at_589_nm_by_polarisation": {"across c": 1.96, "along c": 1.88}, "birefringence_at_long_wavelengths": 0.068, "birefringence_at_589_nm": 0.083, "abbe_number": 22, "onset_of_direct_absorption_at_1_per_μm_eV": 4.07, "onset_above_band_gap_eV": 0.02, "onset_of_direct_absorption_at_10_per_μm_eV": 4.24, "direct_absorption_at_589_nm_per_μm": 0, "efficiency_of_an_ideal_solar_cell_0.5_μm_thick_by_direct_absorption_percent": 0.0}, "ground_state": {"method": "r²SCAN", "program": "dft", "energy_above_hull_meV_per_atom": 0, "magnetic_order": "none"}, "notes_on_the_results": {"notes": ["Every transition is moved up by 0.65 eV, which makes the least direct gap 4.07 eV, as in HSE06. The band gap in HSE06 is 4.05 eV, and without phonons nothing is absorbed between the two.", "The transition across r²SCAN's least direct gap, at Γ, is allowed: its Kane energy 2|p|²/m is 2.26 eV, as a mean over polarisations (3.4 across c and 0.00 along c). That is summed over the 2 transitions within about 0.03 eV of the lowest.", "Some polarisation reaches 1 per μm at 4.07 eV, and at 4.22 eV all of them do, a spread of 0.15 eV. By axis, it is first reached at 4.07 eV across c and 4.22 eV along c.", "Up to 11 eV, the mean ε₂, smoothed by 0.1 eV, has peaks of 2.9 at 4.4 eV, 2.7 at 5.2 eV and 4.2 at 6.9 eV.", "Spin–orbit coupling, which is left out, narrows the least direct gap by 0.05 eV, and may move the onsets by as much.", "The onsets share the error of HSE06's gap. In our tests on crystals other than halides to which it gave 4 to 6 eV, HSE06 missed 14 measured band gaps by 0.4 eV on average, nearly always too narrow, and 28 edges of absorption by as much, either way."]}, "run_times": {"this_property": ["HSE06 single point with band energies (12 atoms, 18 k-points, bands at 4 k-points): 15 s on 16 vCPUs (AMD EPYC).", "r²SCAN single point with independent-particle optics (12 atoms, 72 k-points, 117 bands, k·p interpolation between the k-points): 51 s on 4 vCPUs (Intel Xeon).", "r²SCAN single point with independent-particle optics (12 atoms, 72 k-points, 1 k-point for the optics, 36 empty bands): 21 s on 4 vCPUs (Intel Xeon).", "Together these used 8.8 vCPU-minutes."]}}